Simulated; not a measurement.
{"formula": "CdTe", "space_group": "P6_422", "property": "lattice thermal conductivity", "of": {"temperature_K": 600}, "method": {"name": "the phonons' Boltzmann equation with three-phonon, four-phonon and isotope scattering, and wave-like tunnelling between branches, on forces from r²SCAN+rVV10", "program": "The DFT code, phono3py 4.13 and FourPhonon 1.3, with our own scripts for the force constants", "known_error": "In our tests near 300 K, some in PBEsol, crystals that were too anharmonic for this method or had imaginary modes came out at 0.3 to 4 times the measured value."}, "notes": ["Wavevectors q are in the reciprocal axes of the conventional cell.", "The values leave out spin–orbit coupling.", "The remaining notes are on the crystal's structure and ground state.", "A real form can lie above another if it is made at high pressure or temperature. DFT can also misrank two forms, as r²SCAN puts rutile above anatase, and hcp Co above bcc.", "Without spin–orbit coupling, a narrow gap in r²SCAN+rVV10 of a compound of Sb, Te, Hg or Tl can be too wide as well as too narrow."], "caution": "Some of these results are doubtful; see the notes after them.", "values": {"conductivity_W_per_m_K": null}, "structure": {"cell": {"a": 4.526, "c": 10.426}, "sites": [["Cd", "3c", 0.5, 0, 0], ["Te", "3d", 0.5, 0, 0.5]], "relaxed_in": "r²SCAN+rVV10", "starting_structure": "a calculated one from the Materials Project"}, "ground_state": {"method": "r²SCAN+rVV10", "program": "dft", "energy_above_hull_meV_per_atom": 72, "magnetic_order": "none"}, "notes_on_the_results": {"notes": ["The conductivity isn't settled, since in displacements as large as thermal motion's at 600 K the cubic forces are 35.0% of the harmonic ones, and we trust force constants of the lattice at rest only up to 30%. The fitted force constants give no imaginary phonon.", "Its phonons' widths are on average 13.2% of their frequencies, where we trust this perturbation theory only up to 8%. The solution itself came to 0.64 W/(m K), as a mean over directions. That and the figures below may be far off, and count as no values. In our tests, crystals that were too anharmonic mostly came out at 0.4 to 0.9 times their measured conductivities, but CuI at 4 times. The force constants were fitted to the forces in 124 randomly displaced supercells, with Born charges found by perturbation theory with r²SCAN.", "By direction, the solution came to 0.58 W/(m K) in the plane of a and b, and 0.74 along c.", "The heat capacity is 1.34 MJ/(m³ K). In displacements as large as classical thermal motion's, the cubic forces are 35% of the harmonic ones. The strongest bonds set that figure, which says little of a loosely held atom. Over all the modes, most of which carry little heat, the phonons' widths are on average 13.2% of their frequencies. Four-phonon collisions make 31% of the scattering of those that carry the heat.", "Half of the heat is carried by phonons below 30 cm⁻¹, and nine tenths below 80, in a spectrum that reaches 172. Half is carried by free paths of over 5.3 nm, in modes that hold 1.7% of the heat capacity. Half is carried by phonons that are faster than 1.4 km/s, and half by those that live longer than 3.5 ps. These medians follow whichever modes still carry the heat, so more scattering can raise them.", "By frequency, in steps of 20 cm⁻¹ from zero, the shares of the heat are 29, 37, 16, 9, 4 and 3%, with 3% above 120. By branch, counted from the lowest at each wavevector, the first 6 carry 7, 21, 12, 23, 6 and 5%, and the other 12 together 27%.", "These are the 8 modes with the largest shares of the heat on this mesh of 2,023 wavevectors, each with its number of equivalent wavevectors, its frequency, speed and lifetime, and their joint share: branch 4 at q = (1/17, 0, 0), ×6, 16 cm⁻¹, 3.2 km/s, 35 ps, 9.7%; branch 2 at q = (1/17, 0, 0), ×6, 9 cm⁻¹, 1.8 km/s, 55 ps, 4.5%; branch 4 at q = (1/17, 0, 1/7), ×12, 23 cm⁻¹, 3.3 km/s, 8.0 ps, 4.1%; branch 2 at q = (0, 0, 1/7), ×2, 9 cm⁻¹, 1.8 km/s, 95 ps, 2.7%; branch 4 at q = (0, 0, 1/7), ×2, 16 cm⁻¹, 3.5 km/s, 22 ps, 2.4%; branch 1 at q = (1/17, 0, 0), ×6, 8 cm⁻¹, 1.5 km/s, 24 ps, 1.4%; branch 1 at q = (1/17, 0, 1/7), ×12, 11 cm⁻¹, 1.6 km/s, 12 ps, 1.4%; branch 2 at q = (2/17, 0, 1/7), ×12, 17 cm⁻¹, 1.4 km/s, 18 ps, 1.3%. The modes nearest Γ also stand for the longer waves that the mesh misses, so their shares, and those of the lowest frequencies, depend on the mesh. The four-phonon rates are sampled at random, so the lifetime and share of a mode that is scattered mostly that way can be far off.", "It would be 41% higher without four-phonon scattering, the same with one isotope of each element, and 2% lower by relaxation times, which treat every collision as resisting the flow. Tunnelling between modes gives 29% of it, or 0.19 W/(m K), which is left out of the shares of the heat above. Tunnelling isn't calculated again for any figure in grains, with one isotope or without four-phonon scattering. Our own correction for the longest sound waves, which phono3py's mesh samples poorly, gives 8% of the conductivity. In grains of 100 nm, whose walls scatter every phonon, it is 0.56 W/(m K), or 88% as much.", "At 600 K its phonons are strongly damped. Heat then also shifts their frequencies, which is left out, and can change the value by a third or more.", "A separate calculation of its harmonic spectrum, by frozen waves, found no imaginary mode at its own wavevectors.", "The remaining notes are on the crystal's structure and ground state.", "The crystal's relaxation began in space group P3_121 with 6 atoms in the primitive cell, and ended within 0.03 Å of the higher symmetry of space group P6_422.", "The crystal lies 72 meV per atom above another structure of this formula, a measured one (COD 9008840) in space group F-43m."]}, "run_times": {"this_property": ["Drawing of randomly displaced supercells: 1 s on 4 vCPUs (AMD EPYC).", "r²SCAN+rVV10 single point, 86 runs: from 7 s (24 atoms, 12 k-points) to 24 s (30 atoms, 30 k-points) on 16 vCPUs (AMD EPYC), summing to 16 min.", "r²SCAN+rVV10 single point, 42 runs: from 16 s to 25 s (both of those: 18 atoms, 16 k-points) on 4 vCPUs (AMD EPYC), summing to 14 min.", "r²SCAN DFPT permittivity and Born charges with their ground state (6 atoms, 243 k-points, 243-point k-mesh for the density and further k-points of its own for the field's response): 38 s on 16 vCPUs (AMD EPYC).", "phono3py and FourPhonon, phonon Boltzmann transport with three-phonon scattering and randomly sampled four-phonon processes, after a fit of force constants to given forces (6 atoms, 2,023 three-phonon q-points): 2.4 min on 16 vCPUs (AMD EPYC).", "Together these used 6.0 vCPU-hours."]}}